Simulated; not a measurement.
{"formula": "Sc5Co2Ag", "space_group": "I4/mcm", "property": "orbital make-up of the electronic states", "method": {"name": "r²SCAN, with Löwdin's projections of the states", "program": "our DFT code", "known_error": "In our tests on 61 crystals, our DFT code and VASP agreed within 0.05 eV on a centre and 1 point on a share nine times in ten, but another choice of orbitals often changes a share by 10 to 60% of itself, and typically moves a centre by 0.1 eV, or by 0.3 for an early metal's d and 0.7 for a metal's p."}, "notes": ["Our DFT code projects the states on free atoms' orbitals, made orthogonal by Löwdin's method, and our own script averages over energy, so counts and shares are approximate.", "A shell's centre is the mean energy of the middle 80% of its filled states, over all its element's atoms, and its marks are the means around their 10% and 90% points. Its count includes its share of the bonds, so a formally empty shell has one too.", "Energies are from the Fermi level, and states are counted down to −12 eV, or −17 for Sc 3d. A shell may have gaps between its marks, so its centre is a mean and needn't be a level. Weight in a distant band can pull a mark far out, and the centre too.", "Densities of states are of both spins, and are converged to about 5%, except beside narrow peaks and in dips. Those at the Fermi level are averaged over about 0.1 eV, so beside a steep edge they take in its tail.", "The rest of the states lies in shells that aren't named, such as most elements' outer s, or in no orbital, as between the atoms. Most metals' empty p shells aren't projected on, so their neighbours' counts and shares take in part of that weight.", "The d shell of Sc is wide enough to take in part of the neighbours' states, so its weight in the filled states and at the Fermi level can be too high.", "The remaining notes are on the crystal's structure and ground state.", "r²SCAN puts the magnetic metals Cr, Fe and Co too low in energy beside many of their compounds, so one that has been made can seem unstable, most of all where that element is among its competing phases.", "r²SCAN can give a metal moments that are too large, or that the real one lacks, and can choose the wrong order."], "caution": "The crystal's structure or ground state is in some doubt; see the notes after the results.", "values": {"filled_shells": {"Sc 3d": {"electrons_per_atom": 1.9, "centre_eV": -1.56, "lower_mark_eV": -3.4, "upper_mark_eV": -0.2}, "Co 3d": {"electrons_per_atom": 8.0, "centre_eV": -1.75, "lower_mark_eV": -2.5, "upper_mark_eV": -0.8}, "Ag 4d": {"electrons_per_atom": 9.7, "centre_eV": -5.44, "lower_mark_eV": -5.6, "upper_mark_eV": -5.3}}, "states_at_the_fermi_level_per_eV_per_atom": 0.84, "mean_states_per_eV_per_atom_in_ranges_from_the_fermi_level": {"−1.5 to 0 eV": 0.99, "−0.3 to 0 eV": 0.83, "0 to 0.3 eV": 0.9, "0 to 1.5 eV": 1.24}, "shares_at_the_fermi_level_percent": {"Sc 3d": 66, "Co 3d": 12, "Ag 4d": 1, "the rest": 21}, "states_at_the_fermi_level_per_eV_per_atom_of_its_element": {"Sc 3d": 0.89, "Co 3d": 0.41, "Ag 4d": 0.046}}, "structure": {"cell": {"a": 7.16, "c": 11.924}, "sites": [["Sc", "4c", 0, 0, 0], ["Sc", "16l", 0.1562, 0.6562, 0.1359], ["Co", "8h", 0.3617, 0.8617, 0], ["Ag", "4a", 0, 0, 0.25]], "relaxed_in": "r²SCAN", "starting_structure": "a calculated one from the Alexandria database"}, "ground_state": {"method": "r²SCAN", "program": "our DFT code", "energy_above_hull_meV_per_atom": 59, "magnetic_order": "ferrimagnetic", "kind_of_order_is_decided_in_this_method": false}, "notes_on_the_results": {"notes": ["Within 1.5 eV of the Fermi level the density of states, per eV and atom and averaged over about 0.1 eV, is highest (1.84) at +1.45 eV. Within 1.5 eV of the Fermi level it is lowest (0.71) at −0.60 eV.", "The remaining notes are on the crystal's structure and ground state.", "The magnetic order is undecided, since the lowest states are too close to rank with confidence."]}, "run_times": {"this_property": ["Our DFT code, r²SCAN single point with density of states (16 atoms, 6×6×6 k-mesh, 11×11×11 k-mesh for the density of states, spin-polarised): 87 s on 16 vCPUs (AMD EPYC)."]}}